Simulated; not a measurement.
{"formula": "Sr2YFe2AlO7", "space_group": "Ima2", "property": "band gap and magnetic moments under pressure", "method": {"name": "r²SCAN+U (U = 2.5 eV on Fe), from cells of slightly less and more volume with the shape and atoms relaxed, at 0 K", "program": "dft", "known_error": "In our tests of r²SCAN on nine mostly stiff crystals without moments, the gap's dE/d ln V was on average 1.0 eV from the measured one and its dE/dP 7 meV per GPa, though a soft crystal's error per GPa can be many times that, and those tests say nothing of a magnet's slopes."}, "notes": ["The remaining notes are on the crystal's structure and ground state.", "In our tests on oxides, the gap in r²SCAN with a U missed measured ones by 0.5 eV on average, and was about as often too wide as too narrow.", "r²SCAN+U can choose the wrong magnetic order, or give one to a crystal that really has none."], "caution": "Some of these results are doubtful; see the notes after them.", "structure": {"cell": {"a": 21.856, "b": 5.763, "c": 5.529}, "sites": [["Sr", "8c", 0.1558, 0.0207, 0], ["Y", "4a", 0, 0, 0.0243], ["Fe", "8c", 0.0812, 0.5049, 1.0072], ["Al", "4b", 0.25, 0.5719, 0.0086], ["O", "4b", 0.25, 0.6803, 0.3119], ["O", "8c", 0.063, 0.2017, 0.7775], ["O", "8c", 0.0724, 0.7037, 0.7208], ["O", "8c", 0.1806, 0.0693, 0.4604]], "relaxed_in": "r²SCAN+U (U = 2.5 eV on Fe)", "starting_structure": "a calculated one from the Materials Project"}, "values": {"gap_slope_with_pressure_meV_per_GPa": -8.0, "gap_slope_with_log_volume_eV": 0.82, "least_direct_gap_slope_with_log_volume_eV": 0.02, "log_moment_slope_with_log_volume": 0.1, "hydrostatic_bulk_modulus_GPa": 103}, "ground_state": {"method": "r²SCAN+U", "program": "dft", "energy_above_hull_meV_per_atom": 62, "band_gap_eV": 1.82, "magnetic_order": "antiferromagnetic"}, "notes_on_the_results": {"notes": ["With 2% less and more volume (steps of 0.02 in ln V), and the shape and atoms relaxed, in the same magnetic order, the pressure changes by +2.17 and −1.94 GPa, which is a bulk modulus of 103 GPa. Each 1% of volume changes a by 0.38%, b by 0.39% and c by 0.24%.", "The r²SCAN+U gap changes by −16 meV when squeezed and by +17 meV when stretched, so dE/d ln V is 0.82 eV and dE/dP is −8.0 meV per GPa.", "The least direct gap changes by 0 meV when squeezed and by +1 meV when stretched, so its dE/d ln V is 0.02 eV and its dE/dP is −0.2 meV per GPa.", "The integral of the spin density's size, which is 0.59 μB per atom, changes by −0.19% when squeezed and by +0.19% when stretched, so d ln m/d ln V is 0.10.", "Its elastic constants didn't settle whether the structure is mechanically stable, and these results are for it with its symmetry kept.", "A slope of under 1 eV in the volume is within the method's error, so even its sign is unsure.", "The remaining notes are on the crystal's structure and ground state.", "The lowest calculated mixture of competing phases rests on the fitted energy of Fe, with which that metal's compounds are usually off by 0.1 eV for each of its atoms, and seldom by over 0.3. Alloys and other metal-rich compounds of Fe are left out in r²SCAN+U, and one of them might lower the mixture."]}, "run_times": {"this_property": ["r²SCAN+U relaxation in a fixed cell, 6 runs (26 atoms, 147 k-points, spin-polarised): from 92 s (2 steps) to 3.9 min (6 steps) on 16 vCPUs (AMD EPYC), summing to 18 min.", "r²SCAN+U single point with band energies, 3 runs (26 atoms, 147 k-points, bands at 36 k-points, spin-polarised): 57 to 80 s each on 16 vCPUs (AMD EPYC), summing to 3.4 min.", "Together these used 5.8 vCPU-hours."]}}